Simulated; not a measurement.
{"material": "amorphous SiO₂/largely crystalline HfO₂ with an oxide layer of 50% Tb and 50% Tm", "family": "dipole layers between amorphous silica and largely crystalline hafnia", "design": {"dopant": "Tb", "codopant": "Tm", "share": 50}, "added_cations_1e14_per_cm2": {"Tb": 3.63, "Tm": 3.63}, "method": "Learned potentials made this structure. NEP89 quenched the two films, and PET-MAD relaxed them, and then, with every mass set to 25 u, melted the middle of the stack at 5000 K, held it at 3200 K for 4.5 ps, cooled it to 1400 K in 9 ps and then to 100 K, and relaxed it. r²SCAN in our DFT code at 500 eV (PAW, Γ point, dipole correction) then relaxed it for up to 12 steps, towards 0.12 eV/Å. Atoms tagged 0 stayed where the potentials put them, and those tagged 2 moved as one body. The undoped stacks' and crystalline oxides' values were calculated beforehand in our DFT code, with the same PAW files. A threshold shift is the vacuum step of a blank, which is the same stack with a layer of HfO₂, less this stack's. The learned potential is poor for open 4f shells, so it melted Y in place of Tb, and only the DFT relaxation tells the two apart. There Tb is trivalent, with its 4f electrons held in the core, so their levels are left out of the gap. The learned potential is poor for open 4f shells, so it melted Lu in place of Tm, and only the DFT relaxation tells the two apart. There Tm is trivalent, with its 4f electrons held in the core, so their levels are left out of the gap.", "check_against_measurements": "This method missed its check: for six elements, differences between mean shifts were 0.32 V off, where 0.25 was allowed and predicting no change gives 0.44. That supports a large change's direction, and not its size. The other quantities are unchecked. No measured shift was compared for Tb. No measured shift was compared for Tm.", "limits": "There is no silicon channel, gate metal or fixed charge, and the layer was put at the interface by hand. The potentials have no explicit long-range electrostatics. PET-MAD's energies favour large dipoles more than r²SCAN's do, so it probably exaggerates differences between layers. The slab's free faces can set its gap. The melt's height is fixed by an assumed volume for each oxide, which the added thickness mostly repeats.", "note": "This is one small glass. Its step scatters from glass to glass by 0.6 to 1.2 V, depending on the layer, so only the mean of many is a prediction. A state's shares are as our DFT code divides it among the atoms, and another division would give other shares.", "caution": "Some of these results are doubtful; see the notes after them.", "zero_of_the_shifts": "The blank only adds HfO₂ to HfO₂, which should shift nothing, yet its vacuum step lies 0.26 ± 0.05 V from that of the stack with no layer, for an unknown cause. So the zero of these shifts is unsure by about that much, and those from the blank were mostly more negative than the measured ones.", "threshold_shift_of_all_cells_V": {"mean": -0.295, "standard_error": 0.077, "cells": 128, "mean_from_the_stack_with_no_layer": -0.03}, "r2SCAN": {"vacuum_step_hafnia_less_silica_eV": -2.01, "slab_gap_eV": 3.269, "highest_filled_state_shares": {"O": 0.95, "Si": 0.0, "Hf": 0.01, "Tm": 0.02, "Tb": 0.01}, "lowest_empty_state_shares": {"O": 0.4, "Si": 0.0, "Hf": 0.6, "Tm": 0.0, "Tb": 0.0}, "threshold_shift_V": 0.334, "largest_force_left_eV_per_angstrom": 0.382, "dopants": {"Tb": {"effective_coordination_number": 5.42, "oxygen_bond_angstrom": 2.294, "share_of_its_oxygens_on_Si": 0.36, "share_of_its_oxygens_on_Hf": 0.55}, "Tm": {"effective_coordination_number": 5.29, "oxygen_bond_angstrom": 2.202, "share_of_its_oxygens_on_Si": 0.5, "share_of_its_oxygens_on_Hf": 0.4}}, "Si_O_Si_bridges": 42, "oxygens_on_one_Si": 12, "O_O_bonds": 0}, "structure_from_the_learned_potentials": {"cell_angstrom": [10.5, 10.5, 29.0], "elements": "O O O O Si O O Si Si Si O O Si O O O O Si Si O O O O O Si Si O Si O O O O O Si Si Si O Si Si Si Si O O O O O O Si O O O O O O O O O O Si Si Si O O Si O O Si O O O Si O O O Hf O O Hf O O O Hf O O Hf O Hf Hf O O O O Hf Hf Hf O O O Hf Hf O O O O O O O Hf Hf Hf Hf O O Hf Hf O O O O Hf O O Hf Hf O Hf O Hf O O O Hf O O O O O O Hf O O O O O O Tm O Tm O Tb O O O Tb Tb Tm O O O Tb O O Tm O", "tags": "01001011111001110110111010011010100000000111001001101010000100000110111021211212122221222112111221122222221111111222111112112112121212122222121111111111111111111111", "positions_angstrom": [[6.782, 2.084, 7.39], [0.971, 9.076, 12.187], [2.41, 1.189, 8.187], [6.141, 0.869, 5.15], [0.925, 2.667, 11.183], [6.708, 7.78, 6.418], [4.408, 7.943, 11.309], [9.026, 1.321, 11.775], [10.425, 5.215, 9.688], [7.671, 6.768, 16.662], [0.18, 3.68, 10.186], [4.824, 8.987, 5.271], [7.979, 6.825, 6.836], [8.62, 10.37, 15.493], [6.869, 7.526, 10.171], [1.037, 6.154, 10.325], [10.348, 5.186, 8.072], [2.487, 0.432, 9.606], [8.424, 7.301, 9.81], [9.706, 1.882, 7.792], [9.076, 10.345, 12.437], [3.19, 1.129, 16.707], [8.938, 5.783, 10.117], [5.014, 4.557, 7.587], [5.182, 0.766, 11.068], [10.426, 5.354, 6.456], [1.465, 5.712, 6.004], [8.463, 8.893, 14.825], [2.032, 9.357, 9.306], [2.702, 5.34, 8.282], [8.746, 7.8, 16.049], [10.083, 3.88, 5.9], [7.823, 2.052, 12.522], [9.359, 0.531, 8.626], [7.016, 2.098, 5.777], [4.957, 0.007, 5.878], [5.346, 5.989, 5.328], [6.513, 0.741, 8.247], [1.21, 9.049, 7.91], [5.143, 7.518, 5.938], [9.977, 2.309, 6.246], [9.298, 8.263, 10.836], [3.807, 8.33, 14.856], [10.374, 2.14, 12.28], [9.336, 6.486, 5.961], [7.905, 10.429, 8.265], [3.864, 0.166, 10.319], [2.366, 6.455, 7.155], [0.948, 1.643, 5.911], [5.691, 10.302, 12.196], [6.143, 1.097, 9.78], [7.331, 5.355, 7.026], [9.618, 8.325, 13.748], [8.602, 1.874, 5.437], [3.814, 3.665, 9.908], [1.222, 7.476, 7.7], [6.362, 3.542, 5.377], [3.753, 7.246, 6.801], [2.174, 0.802, 6.591], [5.599, 6.897, 10.971], [5.979, 4.816, 6.306], [10.334, 9.829, 8.185], [5.356, 10.391, 7.476], [4.13, 4.898, 8.903], [1.809, 9.721, 6.563], [4.91, 5.924, 9.856], [3.806, 3.452, 11.529], [3.577, 0.885, 5.77], [9.234, 1.044, 10.169], [1.519, 1.326, 10.508], [9.876, 8.963, 12.223], [8.545, 7.534, 8.156], [7.621, 5.58, 22.024], [9.104, 4.037, 19.56], [2.369, 6.699, 22.32], [3.547, 9.123, 18.33], [4.255, 4.804, 15.268], [9.371, 1.447, 22.321], [9.001, 9.324, 19.176], [7.619, 8.106, 21.831], [8.418, 5.431, 17.281], [4.119, 4.115, 23.42], [4.111, 2.858, 21.837], [5.87, 8.071, 23.783], [2.369, 1.45, 22.322], [4.376, 3.238, 17.818], [5.871, 6.697, 22.315], [4.119, 9.364, 23.418], [2.372, 5.265, 23.85], [0.583, 4.273, 17.718], [0.431, 7.024, 18.193], [0.616, 8.105, 21.834], [7.328, 8.508, 19.837], [2.601, 0.333, 18.47], [4.326, 3.221, 19.737], [5.873, 5.263, 23.844], [0.618, 2.856, 21.839], [4.293, 4.528, 12.592], [4.231, 2.809, 15.912], [5.871, 1.448, 22.32], [9.37, 2.82, 23.792], [2.367, 8.072, 23.79], [5.87, 0.012, 23.847], [2.371, 0.014, 23.848], [4.119, 0.333, 22.028], [7.619, 2.855, 21.836], [5.766, 1.756, 20.187], [1.966, 5.811, 18.221], [7.656, 2.413, 19.61], [0.541, 3.074, 19.427], [4.218, 7.862, 19.662], [2.254, 6.428, 16.279], [9.964, 2.284, 15.666], [0.62, 9.361, 23.419], [7.62, 9.36, 23.417], [9.371, 0.01, 23.848], [4.025, 6.354, 18.314], [6.368, 4.134, 19.504], [6.073, 6.779, 20.245], [9.741, 4.279, 15.988], [9.086, 6.882, 20.22], [7.62, 0.331, 22.03], [7.776, 5.525, 19.312], [1.321, 1.487, 15.823], [9.369, 8.069, 23.786], [0.269, 8.188, 19.691], [0.419, 5.057, 14.753], [7.622, 4.114, 23.416], [0.958, 10.099, 15.743], [9.369, 5.263, 23.846], [2.326, 4.192, 19.627], [0.62, 4.112, 23.423], [2.718, 1.627, 20.011], [5.869, 2.823, 23.788], [6.449, 6.354, 15.704], [0.62, 0.329, 22.029], [0.622, 5.578, 22.03], [2.369, 2.822, 23.793], [9.372, 6.697, 22.317], [4.111, 8.108, 21.834], [9.509, 1.619, 20.162], [4.119, 5.582, 22.029], [7.95, 1.677, 17.843], [2.252, 7.132, 20.115], [2.208, 6.768, 13.183], [7.887, 1.868, 14.645], [4.652, 2.123, 11.788], [5.254, 8.593, 13.28], [7.006, 8.723, 14.275], [6.164, 4.778, 13.984], [2.508, 2.744, 14.8], [2.179, 3.4, 11.95], [5.868, 2.497, 14.932], [2.22, 7.623, 11.212], [9.534, 0.24, 17.593], [4.347, 6.795, 16.237], [0.87, 1.662, 17.892], [0.966, 9.826, 18.882], [7.144, 7.325, 18.112], [1.573, 8.05, 14.808], [5.656, 9.364, 19.817], [8.098, 4.035, 14.834], [2.372, 4.819, 13.934], [6.116, 6.481, 12.462]]}, "structure_after_r2SCAN": {"cell_angstrom": [10.5, 10.5, 29.0], "elements": "O O O O Si O O Si Si Si O O Si O O O O Si Si O O O O O Si Si O Si O O O O O Si Si Si O Si Si Si Si O O O O O O Si O O O O O O O O O O Si Si Si O O Si O O Si O O O Si O O O Hf O O Hf O O O Hf O O Hf O Hf Hf O O O O Hf Hf Hf O O O Hf Hf O O O O O O O Hf Hf Hf Hf O O Hf Hf O O O O Hf O O Hf Hf O Hf O Hf O O O Hf O O O O O O Hf O O O O O O Tm O Tm O Tb O O O Tb Tb Tm O O O Tb O O Tm O", "tags": "01001011111001110110111010011010100000000111001001101010000100000110111021211212122221222112111221122222221111111222111112112112121212122222121111111111111111111111", "positions_angstrom": [[6.782, 2.084, 7.39], [0.899, 9.332, 11.89], [2.41, 1.189, 8.187], [6.141, 0.869, 5.15], [0.917, 2.707, 11.128], [6.708, 7.78, 6.418], [4.422, 7.858, 11.379], [8.986, 1.459, 11.689], [10.427, 5.291, 9.684], [7.989, 6.4, 16.231], [0.159, 3.75, 10.181], [4.824, 8.987, 5.271], [7.979, 6.825, 6.836], [8.837, 10.046, 15.377], [6.821, 7.547, 10.111], [1.056, 6.227, 10.289], [10.348, 5.186, 8.072], [2.473, 0.429, 9.608], [8.389, 7.374, 9.785], [9.706, 1.882, 7.792], [9.006, 10.517, 12.493], [3.441, 0.633, 16.134], [8.961, 5.889, 10.159], [5.014, 4.557, 7.587], [5.186, 0.722, 11.085], [10.426, 5.354, 6.456], [1.465, 5.712, 6.004], [8.606, 8.63, 14.648], [2.06, 9.358, 9.278], [2.702, 5.34, 8.282], [9.104, 7.418, 15.68], [10.083, 3.88, 5.9], [7.762, 2.257, 12.321], [9.359, 0.531, 8.626], [7.016, 2.098, 5.777], [4.957, 0.007, 5.878], [5.346, 5.989, 5.328], [6.513, 0.741, 8.247], [1.21, 9.049, 7.91], [5.143, 7.518, 5.938], [9.977, 2.309, 6.246], [9.185, 8.495, 10.681], [3.986, 7.876, 14.903], [10.359, 2.204, 12.234], [9.336, 6.486, 5.961], [7.905, 10.429, 8.265], [3.828, 0.159, 10.374], [2.366, 6.455, 7.155], [0.948, 1.643, 5.911], [5.678, 10.26, 12.233], [6.134, 1.051, 9.79], [7.331, 5.355, 7.026], [9.58, 8.233, 13.391], [8.602, 1.874, 5.437], [3.839, 3.579, 9.798], [1.222, 7.476, 7.7], [6.362, 3.542, 5.377], [3.753, 7.246, 6.801], [2.174, 0.802, 6.591], [5.618, 6.848, 10.951], [5.979, 4.816, 6.306], [10.334, 9.829, 8.185], [5.356, 10.391, 7.476], [4.13, 4.898, 8.903], [1.809, 9.721, 6.563], [4.912, 5.9, 9.844], [3.82, 3.411, 11.408], [3.577, 0.885, 5.77], [9.249, 1.061, 10.147], [1.492, 1.36, 10.46], [9.832, 9.139, 12.047], [8.545, 7.534, 8.156], [7.848, 5.289, 21.518], [9.289, 3.738, 19.241], [2.596, 6.408, 21.815], [3.672, 8.814, 17.959], [4.721, 4.347, 14.942], [9.598, 1.156, 21.816], [9.268, 8.971, 18.646], [7.846, 7.815, 21.326], [8.739, 5.134, 16.967], [4.346, 3.824, 22.915], [4.338, 2.567, 21.332], [6.097, 7.78, 23.278], [2.596, 1.159, 21.816], [4.428, 2.644, 17.483], [6.098, 6.406, 21.81], [4.346, 9.073, 22.913], [2.599, 4.974, 23.345], [0.789, 4.021, 17.526], [0.974, 6.977, 17.48], [0.843, 7.814, 21.329], [7.573, 8.201, 19.3], [2.875, 0.115, 18.028], [4.674, 3.106, 19.307], [6.1, 4.972, 23.339], [0.845, 2.565, 21.334], [4.338, 4.561, 12.364], [4.463, 2.394, 15.513], [6.098, 1.157, 21.815], [9.597, 2.529, 23.287], [2.594, 7.781, 23.284], [6.097, -0.279, 23.342], [2.598, -0.277, 23.343], [4.346, 0.042, 21.523], [7.846, 2.564, 21.331], [6.004, 1.517, 19.706], [2.256, 5.452, 17.879], [7.902, 2.155, 19.103], [0.944, 2.699, 19.082], [4.459, 7.586, 19.216], [2.732, 5.657, 15.952], [10.256, 1.884, 15.352], [0.846, 9.07, 22.914], [7.847, 9.069, 22.912], [9.598, -0.281, 23.343], [4.328, 5.939, 18.038], [6.566, 3.885, 18.962], [6.339, 6.502, 19.773], [9.948, 3.858, 15.744], [9.399, 6.599, 19.693], [7.848, 0.04, 21.525], [8.049, 5.225, 18.919], [1.586, 1.083, 15.326], [9.596, 7.778, 23.281], [0.564, 7.93, 19.136], [0.556, 4.862, 14.623], [7.848, 3.823, 22.912], [1.094, 9.71, 15.617], [9.596, 4.972, 23.341], [2.653, 3.927, 19.301], [0.848, 3.821, 22.918], [2.698, 1.354, 19.647], [6.096, 2.532, 23.283], [6.864, 5.91, 15.214], [0.848, 0.038, 21.524], [0.849, 5.287, 21.525], [2.596, 2.531, 23.288], [9.599, 6.406, 21.812], [4.338, 7.817, 21.329], [9.732, 1.269, 19.612], [4.346, 5.291, 21.524], [8.203, 1.581, 17.29], [2.453, 6.808, 19.655], [2.097, 6.724, 13.219], [8.099, 1.456, 14.459], [4.69, 2.117, 11.777], [5.319, 8.462, 13.302], [7.054, 8.549, 14.364], [6.497, 4.316, 13.509], [2.713, 2.522, 14.465], [2.21, 3.394, 11.861], [6.08, 1.945, 14.627], [2.181, 7.689, 11.293], [9.869, 0.082, 17.278], [4.834, 6.27, 15.966], [1.28, 1.441, 17.409], [1.231, 9.654, 18.584], [7.29, 7.003, 17.589], [1.669, 7.556, 15.173], [5.915, 9.081, 19.29], [8.306, 3.604, 14.686], [2.591, 4.709, 13.848], [6.244, 6.365, 12.372]]}, "notes_on_the_results": {"known_limit": "Where our DFT code holds a lanthanide's 4f shell in the core, it uses pslibrary's PAW files with an added f projector. That projector was set by agreement with VASP, so a repeat in VASP isn't wholly independent. "}, "run_times": ["melt and quench of 2 cells with the learned potential PET-MAD, 64 runs (164 atoms): 1,967 to 5,433 s each on 4 vCPUs (AMD EPYC, Intel Xeon).", "r²SCAN relaxation in our DFT code, 128 runs (164 atoms): 155 to 978 s each on 16 vCPUs (AMD EPYC, Intel Xeon).", "HSE06 single point in our DFT code, 4 runs (164 atoms): 608 to 1,750 s each on 16 vCPUs (AMD EPYC, Intel Xeon)."]}